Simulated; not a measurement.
{"formula": "V2WCr", "space_group": "Fm-3m", "property": "orbital make-up of the electronic states", "method": {"name": "r²SCAN, with Löwdin's projections of the states", "program": "our DFT code", "known_error": "In our tests on 61 crystals, our DFT code and VASP agreed within 0.05 eV on a centre and 1 point on a share nine times in ten, but another choice of orbitals often changes a share by 10 to 60% of itself, and typically moves a centre by 0.1 eV, or by 0.3 for an early metal's d and 0.7 for a metal's p."}, "notes": ["Our DFT code projects the states on free atoms' orbitals, made orthogonal by Löwdin's method, and our own script averages over energy, so counts and shares are approximate.", "A shell's centre is the mean energy of the middle 80% of its filled states, over all its element's atoms, and its marks are the means around their 10% and 90% points. Its count includes its share of the bonds, so a formally empty shell has one too.", "Energies are from the Fermi level, and states are counted down to −17 eV. A shell may have gaps between its marks, so its centre is a mean and needn't be a level. Weight in a distant band can pull a mark far out, and the centre too.", "Densities of states are of both spins, and are converged to about 5%, except beside narrow peaks and in dips. Those at the Fermi level are averaged over about 0.1 eV, so beside a steep edge they take in its tail.", "The rest of the states lies in shells that aren't named, such as most elements' outer s, or in no orbital, as between the atoms. Most metals' empty p shells aren't projected on, so their neighbours' counts and shares take in part of that weight.", "These states are calculated without spin–orbit coupling, which would split W 5d.", "The remaining notes are on the crystal's structure and ground state.", "r²SCAN puts the magnetic metals Cr, Fe and Co too low in energy beside many of their compounds, so one that has been made can seem unstable, most of all where that element is among its competing phases.", "r²SCAN can give a metal moments that are too large, or that the real one lacks, and can choose the wrong order."], "caution": "The crystal's structure or ground state is in some doubt; see the notes after the results.", "structure": {"cell": {"a": 6.026}, "sites": [["V", "8c", 0.25, 0.25, 0.25], ["W", "4a", 0, 0, 0], ["Cr", "4b", 0.5, 0.5, 0.5]], "relaxed_in": "r²SCAN", "starting_structure": "a calculated one from the Alexandria database"}, "values": {"filled_shells": {"V 3d": {"electrons_per_atom": 3.9, "centre_eV": -1.8, "lower_mark_eV": -3.7, "upper_mark_eV": -0.5}, "W 5d": {"electrons_per_atom": 5.1, "centre_eV": -2.33, "lower_mark_eV": -3.9, "upper_mark_eV": -0.8}, "Cr 3d": {"electrons_per_atom": 5.1, "centre_eV": -1.83, "lower_mark_eV": -3.6, "upper_mark_eV": -0.5}}, "states_at_the_fermi_level_per_eV_per_atom": 0.7, "mean_states_per_eV_per_atom_in_ranges_from_the_fermi_level": {"−1.5 to 0 eV": 1.33, "−0.3 to 0 eV": 0.77, "0 to 0.3 eV": 0.7, "0 to 1.5 eV": 0.8}, "shares_at_the_fermi_level_percent": {"V 3d": 43, "Cr 3d": 25, "W 5d": 14, "the rest": 18}, "states_at_the_fermi_level_per_eV_per_atom_of_its_element": {"V 3d": 0.59, "W 5d": 0.4, "Cr 3d": 0.7}}, "ground_state": {"method": "r²SCAN", "program": "our DFT code", "energy_above_hull_meV_per_atom": 65, "magnetic_order": "antiferromagnetic"}, "notes_on_the_results": {"notes": ["Within 1.5 eV of the Fermi level the density of states, per eV and atom and averaged over about 0.1 eV, is highest (1.82) at the upper end of that range. Within 1.5 eV of the Fermi level it is lowest (0.49) at +0.80 eV.", "The remaining notes are on the crystal's structure and ground state.", "In its magnetic order, a distortion strains the crystal by up to 3.0%, which is averaged out in the structure that is given."]}, "run_times": {"this_property": ["Our DFT code, r²SCAN single point with density of states (8 atoms, 10×10×10 k-mesh, 18×18×18 k-mesh for the density of states, spin-polarised): 41 s on 16 vCPUs (Intel Xeon)."]}}